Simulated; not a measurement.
{"material": "amorphous Ga₀.₉Si₀.₁O₁.₅₅ on GaN", "family": "amorphous insulators on GaN and silicon carbide", "design": {"channel": "GaN", "host": "Ga", "guest": "Si", "share": 0.1, "nitrogen": 0}, "what": "one periodic stack of amorphous Ga₀.₉Si₀.₁O₁.₅₅ and GaN(0001), with two interfaces", "formula": "Ga166H18N120O88Si5", "method": "Quenched from the melt with the learned potential PET-MAD, and partly relaxed in r²SCAN with the channel's inner planes held. The barriers use this stack's line-up, HSE06 edges for the channel, and dielectric-dependent PBE0 edges for the vibrating glass. The channel is two mirrored halves, whose backs are capped with hydrogen and face each other across a gap.", "check_against_measurements": {"summary": "Barriers for holes were compared with 18 photoemission values from three groups, mostly of simple oxides on GaN. A change of insulator within one group's values was 0.63 eV off, against 1.03 eV for predicting no change, but among the metal oxides alone it was hardly better than predicting no change. Barriers for electrons failed the same check (1.6 eV off, no better than no change), and oxynitrides, the interface's own dipole and the other properties are unchecked.", "properties": {"barrier for holes": {"bar": "missed, with an error in a change of 0.63 eV, where 0.5 was allowed and predicting no change gives 1.03", "least_change_taken_as_resolved": "0.65 eV"}}, "failed": {"barrier for electrons": "an error in a change of 1.63 eV, against a bar of 0.50 and 1.60 for predicting no change"}}, "known_limit": "Against 12 measured cases on GaN and SiC, ten of this method's conduction edges were within about 0.8 eV, as often high as low. MgO's was about 3 eV too low, and that of an oxide of Al and Ti 1.5 eV too high. So a change in the barrier for electrons between insulators was no better than predicting none.", "caveats": ["By our own rule, a cell is partly crystallised if its cations' strongest Bragg peak is over half a perfect crystal's. Glassy ones have 0.15 to 0.4 of it, and some lie between.", "The hybrid's gaps of these glasses can miss those of real films by about 2 eV either way. Silica's is 9.9 eV against a measured 8.9 (Afanas'ev and Stesmans, 2000), and MgO's barriers on GaN are 2.3 eV for holes and 0.1 for electrons, against a measured 1.2 and 2.8 (Supardan and colleagues, 2019)."], "against_photoemission": "This very pair wasn't compared. In the check's Ga₂O₃ on GaN, the insulator's conduction edge over the channel's valence edge is 0.38 eV below one group's measured value, and the barrier for holes is within 0.1 eV of one group's measured value. This design may miss by another amount.", "quench_ps": 13.8, "partly_crystallised": false, "strongest_bragg_peak_of_the_cations": 0.191, "barriers_ev": {"electrons": 0.441, "holes": 1.569}, "r2scan_gap_at_one_k_point_ev": 2.336, "largest_force_left_ev_angstrom": 0.113, "structure_from_learned_potential": {"lattice_angstrom": [[9.567, 5.524, 0.0], [-9.567, 5.524, 0.0], [0.0, 0.0, 47.796]], "sites_fractional": [["Ga", 0.9949, 0.4942, 0.5872], ["Ga", 0.1554, 0.8221, 0.5877], ["Ga", 0.9984, 0.0063, 0.5881], ["Ga", 0.1682, 0.3338, 0.5876], ["Ga", 0.3346, 0.6647, 0.5884], ["Ga", 0.3319, 0.1637, 0.5866], ["Ga", 0.497, 0.4958, 0.5859], ["Ga", 0.6667, 0.8321, 0.5851], ["Ga", 0.4924, 0.9962, 0.5869], ["Ga", 0.6675, 0.3303, 0.5854], ["Ga", 0.8295, 0.6641, 0.5861], ["Ga", 0.822, 0.1569, 0.5848], ["N", 0.1652, 0.6596, 0.5745], ["N", 0.323, 0.992, 0.5742], ["N", 0.1684, 0.1682, 0.5739], ["N", 0.3322, 0.5001, 0.5734], ["N", 0.4967, 0.8314, 0.5736], ["N", 0.4988, 0.3297, 0.5731], ["N", 0.6629, 0.6627, 0.5733], ["N", 0.8321, 0.9975, 0.572], ["N", 0.6566, 0.1603, 0.5719], ["N", 0.8328, 0.4977, 0.5724], ["N", 0.9965, 0.8366, 0.5742], ["N", 0.996, 0.3277, 0.5748], ["Ga", 0.167, 0.6658, 0.5332], ["Ga", 0.3321, 0.9988, 0.5331], ["Ga", 0.1669, 0.1668, 0.533], ["Ga", 0.3332, 0.5005, 0.5328], ["Ga", 0.4992, 0.833, 0.5329], ["Ga", 0.4999, 0.3328, 0.5325], ["Ga", 0.6664, 0.6661, 0.5325], ["Ga", 0.8338, 0.9996, 0.532], ["Ga", 0.6649, 0.1656, 0.5319], ["Ga", 0.8335, 0.4997, 0.5322], ["Ga", 1.0, 0.8347, 0.5333], ["Ga", 1.0, 0.333, 0.5332], ["N", 0.0, 0.5, 0.5193], ["N", 0.1667, 0.8333, 0.5193], ["N", 0.0, 0.0, 0.5193], ["N", 0.1667, 0.3333, 0.5193], ["N", 0.3333, 0.6667, 0.5193], ["N", 0.3333, 0.1667, 0.5193], ["N", 0.5, 0.5, 0.5193], ["N", 0.6667, 0.8333, 0.5193], ["N", 0.5, 0.0, 0.5193], ["N", 0.6667, 0.3333, 0.5193], ["N", 0.8333, 0.6667, 0.5193], ["N", 0.8333, 0.1667, 0.5193], ["Ga", 0.0, 0.5, 0.4784], ["Ga", 0.1667, 0.8333, 0.4784], ["Ga", 0.0, 0.0, 0.4784], ["Ga", 0.1667, 0.3333, 0.4784], ["Ga", 0.3333, 0.6667, 0.4784], ["Ga", 0.3333, 0.1667, 0.4784], ["Ga", 0.5, 0.5, 0.4784], ["Ga", 0.6667, 0.8333, 0.4784], ["Ga", 0.5, 0.0, 0.4784], ["Ga", 0.6667, 0.3333, 0.4784], ["Ga", 0.8333, 0.6667, 0.4784], ["Ga", 0.8333, 0.1667, 0.4784], ["N", 0.1667, 0.6667, 0.465], ["N", 0.3333, 1.0, 0.465], ["N", 0.1667, 0.1667, 0.465], ["N", 0.3333, 0.5, 0.465], ["N", 0.5, 0.8333, 0.465], ["N", 0.5, 0.3333, 0.465], ["N", 0.6667, 0.6667, 0.465], ["N", 0.8333, 1.0, 0.465], ["N", 0.6667, 0.1667, 0.465], ["N", 0.8333, 0.5, 0.465], ["N", 0.0, 0.8333, 0.465], ["N", 1.0, 0.3333, 0.465], ["Ga", 0.1667, 0.6667, 0.424], ["Ga", 0.3333, 1.0, 0.424], ["Ga", 0.1667, 0.1667, 0.424], ["Ga", 0.3333, 0.5, 0.424], ["Ga", 0.5, 0.8333, 0.424], ["Ga", 0.5, 0.3333, 0.424], ["Ga", 0.6667, 0.6667, 0.424], ["Ga", 0.8333, 1.0, 0.424], ["Ga", 0.6667, 0.1667, 0.424], ["Ga", 0.8333, 0.5, 0.424], ["Ga", 0.0, 0.8333, 0.424], ["Ga", 1.0, 0.3333, 0.424], ["N", 0.0, 0.5, 0.4106], ["N", 0.1667, 0.8333, 0.4106], ["N", 0.0, 0.0, 0.4106], ["N", 0.1667, 0.3333, 0.4106], ["N", 0.3333, 0.6667, 0.4106], ["N", 0.3333, 0.1667, 0.4106], ["N", 0.5, 0.5, 0.4106], ["N", 0.6667, 0.8333, 0.4106], ["N", 0.5, 0.0, 0.4106], ["N", 0.6667, 0.3333, 0.4106], ["N", 0.8333, 0.6667, 0.4106], ["N", 0.8333, 0.1667, 0.4106], ["Ga", 0.0, 0.5, 0.3697], ["Ga", 0.1667, 0.8333, 0.3697], ["Ga", 0.0, 0.0, 0.3697], ["Ga", 0.1667, 0.3333, 0.3697], ["Ga", 0.3333, 0.6667, 0.3697], ["Ga", 0.3333, 0.1667, 0.3697], ["Ga", 0.5, 0.5, 0.3697], ["Ga", 0.6667, 0.8333, 0.3697], ["Ga", 0.5, 0.0, 0.3697], ["Ga", 0.6667, 0.3333, 0.3697], ["Ga", 0.8333, 0.6667, 0.3697], ["Ga", 0.8333, 0.1667, 0.3697], ["N", 0.1667, 0.6667, 0.3563], ["N", 0.3333, 1.0, 0.3563], ["N", 0.1667, 0.1667, 0.3563], ["N", 0.3333, 0.5, 0.3563], ["N", 0.5, 0.8333, 0.3563], ["N", 0.5, 0.3333, 0.3563], ["N", 0.6667, 0.6667, 0.3563], ["N", 0.8333, 1.0, 0.3563], ["N", 0.6667, 0.1667, 0.3563], ["N", 0.8333, 0.5, 0.3563], ["N", 0.0, 0.8333, 0.3563], ["N", 1.0, 0.3333, 0.3563], ["H", 0.3333, 1.0, 0.3349], ["H", 0.1667, 0.1667, 0.3349], ["H", 0.3333, 0.5, 0.3349], ["H", 0.5, 0.8333, 0.3349], ["H", 0.6667, 0.6667, 0.3349], ["H", 0.6667, 0.1667, 0.3349], ["H", 0.8333, 0.5, 0.3349], ["H", 0.0, 0.8333, 0.3349], ["H", 1.0, 0.3333, 0.3349], ["Ga", 0.9959, 0.498, 0.9991], ["Ga", 0.1685, 0.8402, 0.9999], ["Ga", 0.0005, 0.0002, 0.999], ["Ga", 0.1648, 0.3317, 0.0], ["Ga", 0.3268, 0.6682, 0.9974], ["Ga", 0.3347, 0.1713, 0.0024], ["Ga", 0.5011, 0.4952, 0.0001], ["Ga", 0.6583, 0.8266, 0.9979], ["Ga", 0.504, 0.999, 0.002], ["Ga", 0.6662, 0.3322, 0.0001], ["Ga", 0.8416, 0.6682, 1.0], ["Ga", 0.8292, 0.1617, 0.0001], ["N", 0.1624, 0.6672, 0.0124], ["N", 0.3369, 0.0036, 0.0141], ["N", 0.1658, 0.1686, 0.0139], ["N", 0.3329, 0.5027, 0.0113], ["N", 0.4947, 0.8268, 0.0132], ["N", 0.502, 0.3338, 0.015], ["N", 0.6697, 0.6662, 0.0116], ["N", 0.8275, 0.9922, 0.0123], ["N", 0.6675, 0.1661, 0.0144], ["N", 0.8334, 0.4988, 0.0139], ["N", 0.003, 0.8373, 0.0139], ["N", 0.9978, 0.3311, 0.0128], ["Ga", 0.1662, 0.6667, 0.0536], ["Ga", 0.3337, 0.0003, 0.0546], ["Ga", 0.1661, 0.1667, 0.0545], ["Ga", 0.3334, 0.5009, 0.0534], ["Ga", 0.4993, 0.8318, 0.0541], ["Ga", 0.5009, 0.3336, 0.0549], ["Ga", 0.6678, 0.6671, 0.0534], ["Ga", 0.8324, 0.9984, 0.0535], ["Ga", 0.6672, 0.1671, 0.0546], ["Ga", 0.8336, 0.4997, 0.0542], ["Ga", 0.0007, 0.8342, 0.0542], ["Ga", 0.9995, 0.3331, 0.0539], ["N", 0.0, 0.5, 0.0677], ["N", 0.1667, 0.8333, 0.0677], ["N", 0.0, 0.0, 0.0677], ["N", 0.1667, 0.3333, 0.0677], ["N", 0.3333, 0.6667, 0.0677], ["N", 0.3333, 0.1667, 0.0677], ["N", 0.5, 0.5, 0.0677], ["N", 0.6667, 0.8333, 0.0677], ["N", 0.5, 0.0, 0.0677], ["N", 0.6667, 0.3333, 0.0677], ["N", 0.8333, 0.6667, 0.0677], ["N", 0.8333, 0.1667, 0.0677], ["Ga", 0.0, 0.5, 0.1087], ["Ga", 0.1667, 0.8333, 0.1087], ["Ga", 0.0, 0.0, 0.1087], ["Ga", 0.1667, 0.3333, 0.1087], ["Ga", 0.3333, 0.6667, 0.1087], ["Ga", 0.3333, 0.1667, 0.1087], ["Ga", 0.5, 0.5, 0.1087], ["Ga", 0.6667, 0.8333, 0.1087], ["Ga", 0.5, 0.0, 0.1087], ["Ga", 0.6667, 0.3333, 0.1087], ["Ga", 0.8333, 0.6667, 0.1087], ["Ga", 0.8333, 0.1667, 0.1087], ["N", 0.1667, 0.6667, 0.1221], ["N", 0.3333, 1.0, 0.1221], ["N", 0.1667, 0.1667, 0.1221], ["N", 0.3333, 0.5, 0.1221], ["N", 0.5, 0.8333, 0.1221], ["N", 0.5, 0.3333, 0.1221], ["N", 0.6667, 0.6667, 0.1221], ["N", 0.8333, 1.0, 0.1221], ["N", 0.6667, 0.1667, 0.1221], ["N", 0.8333, 0.5, 0.1221], ["N", 0.0, 0.8333, 0.1221], ["N", 1.0, 0.3333, 0.1221], ["Ga", 0.1667, 0.6667, 0.163], ["Ga", 0.3333, 1.0, 0.163], ["Ga", 0.1667, 0.1667, 0.163], ["Ga", 0.3333, 0.5, 0.163], ["Ga", 0.5, 0.8333, 0.163], ["Ga", 0.5, 0.3333, 0.163], ["Ga", 0.6667, 0.6667, 0.163], ["Ga", 0.8333, 1.0, 0.163], ["Ga", 0.6667, 0.1667, 0.163], ["Ga", 0.8333, 0.5, 0.163], ["Ga", 0.0, 0.8333, 0.163], ["Ga", 1.0, 0.3333, 0.163], ["N", 0.0, 0.5, 0.1764], ["N", 0.1667, 0.8333, 0.1764], ["N", 0.0, 0.0, 0.1764], ["N", 0.1667, 0.3333, 0.1764], ["N", 0.3333, 0.6667, 0.1764], ["N", 0.3333, 0.1667, 0.1764], ["N", 0.5, 0.5, 0.1764], ["N", 0.6667, 0.8333, 0.1764], ["N", 0.5, 0.0, 0.1764], ["N", 0.6667, 0.3333, 0.1764], ["N", 0.8333, 0.6667, 0.1764], ["N", 0.8333, 0.1667, 0.1764], ["Ga", 0.0, 0.5, 0.2174], ["Ga", 0.1667, 0.8333, 0.2174], ["Ga", 0.0, 0.0, 0.2174], ["Ga", 0.1667, 0.3333, 0.2174], ["Ga", 0.3333, 0.6667, 0.2174], ["Ga", 0.3333, 0.1667, 0.2174], ["Ga", 0.5, 0.5, 0.2174], ["Ga", 0.6667, 0.8333, 0.2174], ["Ga", 0.5, 0.0, 0.2174], ["Ga", 0.6667, 0.3333, 0.2174], ["Ga", 0.8333, 0.6667, 0.2174], ["Ga", 0.8333, 0.1667, 0.2174], ["N", 0.1667, 0.6667, 0.2307], ["N", 0.3333, 1.0, 0.2307], ["N", 0.1667, 0.1667, 0.2307], ["N", 0.3333, 0.5, 0.2307], ["N", 0.5, 0.8333, 0.2307], ["N", 0.5, 0.3333, 0.2307], ["N", 0.6667, 0.6667, 0.2307], ["N", 0.8333, 1.0, 0.2307], ["N", 0.6667, 0.1667, 0.2307], ["N", 0.8333, 0.5, 0.2307], ["N", 0.0, 0.8333, 0.2307], ["N", 1.0, 0.3333, 0.2307], ["H", 0.3333, 1.0, 0.2521], ["H", 0.1667, 0.1667, 0.2521], ["H", 0.3333, 0.5, 0.2521], ["H", 0.5, 0.8333, 0.2521], ["H", 0.6667, 0.6667, 0.2521], ["H", 0.6667, 0.1667, 0.2521], ["H", 0.8333, 0.5, 0.2521], ["H", 0.0, 0.8333, 0.2521], ["H", 1.0, 0.3333, 0.2521], ["O", 0.2797, 0.6583, 0.9571], ["Si", 0.8782, 0.0513, 0.7695], ["Ga", 0.9807, 0.9363, 0.814], ["Ga", 0.7632, 0.4609, 0.754], ["O", 0.4303, 0.3693, 0.7237], ["Ga", 0.1151, 0.9594, 0.7483], ["Ga", 0.9077, 0.4993, 0.695], ["O", 0.3112, 0.2045, 0.7773], ["O", 0.6107, 0.3368, 0.7742], ["Ga", 0.5453, 0.5112, 0.6991], ["Ga", 0.8201, 0.0165, 0.6446], ["Ga", 0.4162, 0.0405, 0.8917], ["O", 0.669, 0.621, 0.8643], ["Ga", 0.097, 0.2252, 0.6509], ["O", 0.5036, 0.9946, 0.8662], ["Ga", 0.6164, 0.274, 0.6944], ["Ga", 0.1825, 0.2682, 0.768], ["O", 0.3676, 0.8566, 0.7059], ["O", 0.8112, 0.1312, 0.9628], ["O", 0.5247, 0.1685, 0.726], ["O", 0.5931, 0.8554, 0.8392], ["O", 0.2631, 0.0893, 0.726], ["O", 0.9451, 0.1335, 0.918], ["O", 0.2002, 0.3665, 0.6258], ["O", 0.0808, 0.5372, 0.7056], ["O", 0.541, 0.7632, 0.8999], ["Ga", 0.7933, 0.1321, 0.8234], ["Si", 0.9683, 0.6413, 0.6374], ["O", 0.0485, 0.7774, 0.9167], ["O", 0.093, 0.532, 0.8493], ["Ga", 0.4256, 0.3183, 0.9334], ["Ga", 0.3874, 0.0465, 0.9499], ["O", 0.1576, 0.2964, 0.7298], ["O", 0.9797, 0.8814, 0.72], ["O", 0.3564, 0.1639, 0.6258], ["O", 0.6737, 0.8539, 0.6229], ["O", 0.9954, 0.478, 0.9598], ["Ga", 0.516, 0.5977, 0.8824], ["Ga", 0.4497, 0.2464, 0.75], ["O", 0.6689, 0.0108, 0.9151], ["O", 0.7792, 0.7425, 0.926], ["O", 0.9307, 0.208, 0.6611], ["O", 0.2007, 0.93, 0.6743], ["O", 0.4369, 0.9461, 0.6251], ["O", 0.1448, 0.7882, 0.7457], ["O", 0.7714, 0.9026, 0.7561], ["Ga", 0.9346, 0.5081, 0.8323], ["O", 0.83, 0.2827, 0.9164], ["O", 0.2575, 0.4015, 0.6793], ["O", 0.8285, 0.6503, 0.7613], ["O", 0.5146, 0.6184, 0.6723], ["O", 0.4821, 0.4645, 0.6243], ["Ga", 0.1959, 0.152, 0.8745], ["O", 0.0576, 0.8838, 0.7841], ["O", 0.1193, 0.2723, 0.8683], ["O", 0.3531, 0.7461, 0.8181], ["O", 0.5135, 0.4756, 0.9622], ["Ga", 0.196, 0.4608, 0.7116], ["Ga", 0.2527, 0.2433, 0.7056], ["O", 0.1605, 0.3292, 0.96], ["O", 0.348, 0.1812, 0.9637], ["O", 0.9355, 0.4834, 0.7613], ["O", 0.8234, 0.5338, 0.9167], ["O", 0.1724, 0.5283, 0.9075], ["O", 0.4749, 0.1167, 0.6734], ["O", 0.0232, 0.0081, 0.9617], ["Ga", 0.6774, 0.7881, 0.6813], ["O", 0.0501, 0.6328, 0.8047], ["O", 0.1415, 0.0813, 0.8304], ["O", 0.7445, 0.4525, 0.7162], ["O", 0.6673, 0.3181, 0.624], ["Si", 0.8073, 0.1415, 0.9298], ["Ga", 0.3368, 0.011, 0.6471], ["Ga", 0.5195, 0.8628, 0.9351], ["Ga", 0.6019, 0.6334, 0.9394], ["O", 0.6785, 0.6863, 0.7125], ["O", 0.5676, 0.5955, 0.8136], ["Ga", 0.9496, 0.1211, 0.8797], ["Si", 0.7054, 0.6225, 0.8316], ["Ga", 0.4637, 0.6697, 0.8278], ["O", 0.8377, 0.6457, 0.6234], ["O", 0.4682, 0.1724, 0.9192], ["O", 0.0374, 0.0831, 0.7625], ["O", 0.583, 0.7712, 0.9599], ["Ga", 0.1481, 0.4735, 0.9431], ["O", 0.5048, 0.9857, 0.9633], ["O", 0.3073, 0.6028, 0.734], ["O", 0.7875, 0.3285, 0.6775], ["O", 0.0102, 0.9912, 0.88], ["O", 0.1151, 0.7701, 0.625], ["O", 0.2557, 0.0216, 0.8772], ["O", 0.3736, 0.6667, 0.6279], ["Ga", 0.1013, 0.1566, 0.9399], ["O", 0.1372, 0.374, 0.7882], ["O", 0.6678, 0.3248, 0.9627], ["Ga", 0.2361, 0.7141, 0.7254], ["Ga", 0.3667, 0.0157, 0.705], ["O", 0.1401, 0.13, 0.6774], ["Ga", 0.8169, 0.4031, 0.94], ["O", 0.9053, 0.6731, 0.9644], ["Ga", 0.3654, 0.5101, 0.6465], ["O", 0.6226, 0.1125, 0.8129], ["O", 0.8613, 0.8927, 0.6687], ["Ga", 0.0355, 0.9309, 0.6823], ["O", 0.9943, 0.0653, 0.6242], ["Ga", 0.5156, 0.8448, 0.6405], ["Ga", 0.0725, 0.8614, 0.8807], ["O", 0.4903, 0.4906, 0.913], ["Ga", 0.5214, 0.3315, 0.6386], ["O", 0.3666, 0.5501, 0.8587], ["Ga", 0.6242, 0.2951, 0.8125], ["O", 0.8572, 0.1823, 0.7638], ["O", 0.4625, 0.2429, 0.8305], ["O", 0.2446, 0.2219, 0.9137], ["O", 0.7951, 0.0864, 0.8612], ["O", 0.3116, 0.9463, 0.8169], ["Ga", 0.4767, 0.9436, 0.8272], ["O", 0.7514, 0.4905, 0.8265], ["O", 0.9515, 0.6433, 0.6708], ["Ga", 0.1978, 0.7538, 0.9353], ["O", 0.8682, 0.3271, 0.8149], ["Si", 0.8843, 0.6837, 0.9312], ["Ga", 0.1796, 0.4683, 0.8719], ["Ga", 0.1913, 0.7512, 0.8285], ["Ga", 0.8096, 0.778, 0.7396], ["Ga", 0.8287, 0.2932, 0.6427], ["O", 0.8761, 0.0388, 0.805], ["O", 0.2175, 0.8822, 0.9623], ["O", 0.7646, 0.1318, 0.6214], ["Ga", 0.9705, 0.3582, 0.7797], ["O", 0.843, 0.7665, 0.8237], ["O", 0.3645, 0.8831, 0.9174], ["O", 0.061, 0.7502, 0.853], ["O", 0.6377, 0.9244, 0.6702], ["Ga", 0.0113, 0.693, 0.7727], ["Ga", 0.6217, 0.9246, 0.8763], ["O", 0.9625, 0.487, 0.6271], ["O", 0.5555, 0.3848, 0.6752], ["Ga", 0.3042, 0.1115, 0.8138]]}, "structure_after_r2scan": {"lattice_angstrom": [[9.567, 5.524, 0.0], [-9.567, 5.524, 0.0], [0.0, 0.0, 47.796]], "sites_fractional": [["Ga", 0.9972, 0.4968, 0.5876], ["Ga", 0.1573, 0.824, 0.5879], ["Ga", 0.0002, 0.0085, 0.5886], ["Ga", 0.1702, 0.3355, 0.5881], ["Ga", 0.3369, 0.666, 0.5887], ["Ga", 0.334, 0.165, 0.5871], ["Ga", 0.499, 0.4969, 0.5865], ["Ga", 0.6691, 0.8344, 0.5854], ["Ga", 0.4943, 0.9975, 0.5874], ["Ga", 0.6695, 0.332, 0.5859], ["Ga", 0.8315, 0.6656, 0.5866], ["Ga", 0.8244, 0.1593, 0.5852], ["N", 0.1675, 0.6615, 0.5748], ["N", 0.3254, 0.9936, 0.5745], ["N", 0.1705, 0.1701, 0.5743], ["N", 0.3345, 0.5013, 0.5737], ["N", 0.4986, 0.833, 0.5738], ["N", 0.5007, 0.3311, 0.5734], ["N", 0.6648, 0.6641, 0.5737], ["N", 0.8341, 0.9999, 0.5722], ["N", 0.6584, 0.1619, 0.5723], ["N", 0.8347, 0.4992, 0.5727], ["N", 0.998, 0.8383, 0.5745], ["N", 0.9983, 0.3302, 0.5751], ["Ga", 0.1671, 0.6658, 0.5334], ["Ga", 0.3321, 0.9989, 0.5332], ["Ga", 0.167, 0.1669, 0.5332], ["Ga", 0.3333, 0.5006, 0.533], ["Ga", 0.4993, 0.8332, 0.533], ["Ga", 0.5001, 0.3328, 0.5327], ["Ga", 0.6665, 0.6661, 0.5328], ["Ga", 0.834, 0.9998, 0.5322], ["Ga", 0.6649, 0.1657, 0.5322], ["Ga", 0.8336, 0.4998, 0.5325], ["Ga", 1.0, 0.8348, 0.5334], ["Ga", 0.0001, 0.3332, 0.5333], ["N", 0.0, 0.5, 0.5193], ["N", 0.1667, 0.8333, 0.5193], ["N", 0.0, 0.0, 0.5193], ["N", 0.1667, 0.3333, 0.5193], ["N", 0.3333, 0.6667, 0.5193], ["N", 0.3333, 0.1667, 0.5193], ["N", 0.5, 0.5, 0.5193], ["N", 0.6667, 0.8333, 0.5193], ["N", 0.5, 0.0, 0.5193], ["N", 0.6667, 0.3333, 0.5193], ["N", 0.8333, 0.6667, 0.5193], ["N", 0.8333, 0.1667, 0.5193], ["Ga", 0.0, 0.5, 0.4784], ["Ga", 0.1667, 0.8333, 0.4784], ["Ga", 0.0, 0.0, 0.4784], ["Ga", 0.1667, 0.3333, 0.4784], ["Ga", 0.3333, 0.6667, 0.4784], ["Ga", 0.3333, 0.1667, 0.4784], ["Ga", 0.5, 0.5, 0.4784], ["Ga", 0.6667, 0.8333, 0.4784], ["Ga", 0.5, 0.0, 0.4784], ["Ga", 0.6667, 0.3333, 0.4784], ["Ga", 0.8333, 0.6667, 0.4784], ["Ga", 0.8333, 0.1667, 0.4784], ["N", 0.1667, 0.6667, 0.465], ["N", 0.3333, 1.0, 0.465], ["N", 0.1667, 0.1667, 0.465], ["N", 0.3333, 0.5, 0.465], ["N", 0.5, 0.8333, 0.465], ["N", 0.5, 0.3333, 0.465], ["N", 0.6667, 0.6667, 0.465], ["N", 0.8333, 1.0, 0.465], ["N", 0.6667, 0.1667, 0.465], ["N", 0.8333, 0.5, 0.465], ["N", 0.0, 0.8333, 0.465], ["N", 1.0, 0.3333, 0.465], ["Ga", 0.1667, 0.6667, 0.424], ["Ga", 0.3333, 1.0, 0.424], ["Ga", 0.1667, 0.1667, 0.424], ["Ga", 0.3333, 0.5, 0.424], ["Ga", 0.5, 0.8333, 0.424], ["Ga", 0.5, 0.3333, 0.424], ["Ga", 0.6667, 0.6667, 0.424], ["Ga", 0.8333, 1.0, 0.424], ["Ga", 0.6667, 0.1667, 0.424], ["Ga", 0.8333, 0.5, 0.424], ["Ga", 0.0, 0.8333, 0.424], ["Ga", 1.0, 0.3333, 0.424], ["N", 0.0, 0.5, 0.4106], ["N", 0.1667, 0.8333, 0.4106], ["N", 0.0, 0.0, 0.4106], ["N", 0.1667, 0.3333, 0.4106], ["N", 0.3333, 0.6667, 0.4106], ["N", 0.3333, 0.1667, 0.4106], ["N", 0.5, 0.5, 0.4106], ["N", 0.6667, 0.8333, 0.4106], ["N", 0.5, 0.0, 0.4106], ["N", 0.6667, 0.3333, 0.4106], ["N", 0.8333, 0.6667, 0.4106], ["N", 0.8333, 0.1667, 0.4106], ["Ga", 0.0, 0.5, 0.3697], ["Ga", 0.1667, 0.8333, 0.3697], ["Ga", 0.0, 0.0, 0.3697], ["Ga", 0.1667, 0.3333, 0.3697], ["Ga", 0.3333, 0.6667, 0.3697], ["Ga", 0.3333, 0.1667, 0.3697], ["Ga", 0.5, 0.5, 0.3697], ["Ga", 0.6667, 0.8333, 0.3697], ["Ga", 0.5, 0.0, 0.3697], ["Ga", 0.6667, 0.3333, 0.3697], ["Ga", 0.8333, 0.6667, 0.3697], ["Ga", 0.8333, 0.1667, 0.3697], ["N", 0.1667, 0.6667, 0.3563], ["N", 0.3333, 1.0, 0.3563], ["N", 0.1667, 0.1667, 0.3563], ["N", 0.3333, 0.5, 0.3563], ["N", 0.5, 0.8333, 0.3563], ["N", 0.5, 0.3333, 0.3563], ["N", 0.6667, 0.6667, 0.3563], ["N", 0.8333, 1.0, 0.3563], ["N", 0.6667, 0.1667, 0.3563], ["N", 0.8333, 0.5, 0.3563], ["N", 0.0, 0.8333, 0.3563], ["N", 1.0, 0.3333, 0.3563], ["H", 0.3333, 1.0, 0.3349], ["H", 0.1667, 0.1667, 0.3349], ["H", 0.3333, 0.5, 0.3349], ["H", 0.5, 0.8333, 0.3349], ["H", 0.6667, 0.6667, 0.3349], ["H", 0.6667, 0.1667, 0.3349], ["H", 0.8333, 0.5, 0.3349], ["H", 0.0, 0.8333, 0.3349], ["H", 1.0, 0.3333, 0.3349], ["Ga", 0.9977, 0.5002, 0.9995], ["Ga", 0.1708, 0.8421, 0.0], ["Ga", 0.0025, 0.0022, 0.9991], ["Ga", 0.167, 0.3336, 0.0005], ["Ga", 0.3294, 0.6702, 0.9979], ["Ga", 0.3366, 0.1731, 0.0026], ["Ga", 0.5035, 0.4977, 0.0005], ["Ga", 0.6607, 0.829, 0.9983], ["Ga", 0.5064, 0.0014, 0.0022], ["Ga", 0.6679, 0.3344, 0.0003], ["Ga", 0.8443, 0.6705, 0.0003], ["Ga", 0.8319, 0.1648, 0.0006], ["N", 0.1648, 0.6693, 0.0124], ["N", 0.3391, 0.0055, 0.0141], ["N", 0.1677, 0.1702, 0.0141], ["N", 0.3352, 0.5046, 0.0116], ["N", 0.4971, 0.8293, 0.0134], ["N", 0.5036, 0.3358, 0.0151], ["N", 0.6723, 0.6687, 0.0118], ["N", 0.8299, 0.9948, 0.0124], ["N", 0.6696, 0.1684, 0.0145], ["N", 0.8352, 0.5007, 0.014], ["N", 0.0057, 0.8397, 0.014], ["N", 0.0004, 0.3338, 0.0131], ["Ga", 0.1662, 0.6669, 0.0537], ["Ga", 0.3339, 0.0005, 0.0546], ["Ga", 0.1662, 0.1669, 0.0546], ["Ga", 0.3334, 0.501, 0.0536], ["Ga", 0.4994, 0.832, 0.0542], ["Ga", 0.501, 0.3337, 0.055], ["Ga", 0.668, 0.6674, 0.0536], ["Ga", 0.8326, 0.9986, 0.0536], ["Ga", 0.6673, 0.1673, 0.0547], ["Ga", 0.8336, 0.4998, 0.0543], ["Ga", 0.0009, 0.8344, 0.0543], ["Ga", 0.9996, 0.3333, 0.0541], ["N", 0.0, 0.5, 0.0677], ["N", 0.1667, 0.8333, 0.0677], ["N", 0.0, 0.0, 0.0677], ["N", 0.1667, 0.3333, 0.0677], ["N", 0.3333, 0.6667, 0.0677], ["N", 0.3333, 0.1667, 0.0677], ["N", 0.5, 0.5, 0.0677], ["N", 0.6667, 0.8333, 0.0677], ["N", 0.5, 0.0, 0.0677], ["N", 0.6667, 0.3333, 0.0677], ["N", 0.8333, 0.6667, 0.0677], ["N", 0.8333, 0.1667, 0.0677], ["Ga", 0.0, 0.5, 0.1087], ["Ga", 0.1667, 0.8333, 0.1087], ["Ga", 0.0, 0.0, 0.1087], ["Ga", 0.1667, 0.3333, 0.1087], ["Ga", 0.3333, 0.6667, 0.1087], ["Ga", 0.3333, 0.1667, 0.1087], ["Ga", 0.5, 0.5, 0.1087], ["Ga", 0.6667, 0.8333, 0.1087], ["Ga", 0.5, 0.0, 0.1087], ["Ga", 0.6667, 0.3333, 0.1087], ["Ga", 0.8333, 0.6667, 0.1087], ["Ga", 0.8333, 0.1667, 0.1087], ["N", 0.1667, 0.6667, 0.1221], ["N", 0.3333, 1.0, 0.1221], ["N", 0.1667, 0.1667, 0.1221], ["N", 0.3333, 0.5, 0.1221], ["N", 0.5, 0.8333, 0.1221], ["N", 0.5, 0.3333, 0.1221], ["N", 0.6667, 0.6667, 0.1221], ["N", 0.8333, 1.0, 0.1221], ["N", 0.6667, 0.1667, 0.1221], ["N", 0.8333, 0.5, 0.1221], ["N", 0.0, 0.8333, 0.1221], ["N", 1.0, 0.3333, 0.1221], ["Ga", 0.1667, 0.6667, 0.163], ["Ga", 0.3333, 1.0, 0.163], ["Ga", 0.1667, 0.1667, 0.163], ["Ga", 0.3333, 0.5, 0.163], ["Ga", 0.5, 0.8333, 0.163], ["Ga", 0.5, 0.3333, 0.163], ["Ga", 0.6667, 0.6667, 0.163], ["Ga", 0.8333, 1.0, 0.163], ["Ga", 0.6667, 0.1667, 0.163], ["Ga", 0.8333, 0.5, 0.163], ["Ga", 0.0, 0.8333, 0.163], ["Ga", 1.0, 0.3333, 0.163], ["N", 0.0, 0.5, 0.1764], ["N", 0.1667, 0.8333, 0.1764], ["N", 0.0, 0.0, 0.1764], ["N", 0.1667, 0.3333, 0.1764], ["N", 0.3333, 0.6667, 0.1764], ["N", 0.3333, 0.1667, 0.1764], ["N", 0.5, 0.5, 0.1764], ["N", 0.6667, 0.8333, 0.1764], ["N", 0.5, 0.0, 0.1764], ["N", 0.6667, 0.3333, 0.1764], ["N", 0.8333, 0.6667, 0.1764], ["N", 0.8333, 0.1667, 0.1764], ["Ga", 0.0, 0.5, 0.2174], ["Ga", 0.1667, 0.8333, 0.2174], ["Ga", 0.0, 0.0, 0.2174], ["Ga", 0.1667, 0.3333, 0.2174], ["Ga", 0.3333, 0.6667, 0.2174], ["Ga", 0.3333, 0.1667, 0.2174], ["Ga", 0.5, 0.5, 0.2174], ["Ga", 0.6667, 0.8333, 0.2174], ["Ga", 0.5, 0.0, 0.2174], ["Ga", 0.6667, 0.3333, 0.2174], ["Ga", 0.8333, 0.6667, 0.2174], ["Ga", 0.8333, 0.1667, 0.2174], ["N", 0.1667, 0.6667, 0.2307], ["N", 0.3333, 1.0, 0.2307], ["N", 0.1667, 0.1667, 0.2307], ["N", 0.3333, 0.5, 0.2307], ["N", 0.5, 0.8333, 0.2307], ["N", 0.5, 0.3333, 0.2307], ["N", 0.6667, 0.6667, 0.2307], ["N", 0.8333, 1.0, 0.2307], ["N", 0.6667, 0.1667, 0.2307], ["N", 0.8333, 0.5, 0.2307], ["N", 0.0, 0.8333, 0.2307], ["N", 1.0, 0.3333, 0.2307], ["H", 0.3333, 1.0, 0.2521], ["H", 0.1667, 0.1667, 0.2521], ["H", 0.3333, 0.5, 0.2521], ["H", 0.5, 0.8333, 0.2521], ["H", 0.6667, 0.6667, 0.2521], ["H", 0.6667, 0.1667, 0.2521], ["H", 0.8333, 0.5, 0.2521], ["H", 0.0, 0.8333, 0.2521], ["H", 1.0, 0.3333, 0.2521], ["O", 0.2819, 0.6607, 0.9577], ["Si", 0.8817, 0.053, 0.7707], ["Ga", 0.9865, 0.9395, 0.8151], ["Ga", 0.7667, 0.4628, 0.7549], ["O", 0.4338, 0.3738, 0.7246], ["Ga", 0.1176, 0.9613, 0.7493], ["Ga", 0.9121, 0.5045, 0.6957], ["O", 0.3158, 0.2086, 0.7785], ["O", 0.6143, 0.3384, 0.7752], ["Ga", 0.5482, 0.5148, 0.6998], ["Ga", 0.8227, 0.0202, 0.6454], ["Ga", 0.4213, 0.0436, 0.8922], ["O", 0.6747, 0.6239, 0.8652], ["Ga", 0.0994, 0.2275, 0.6517], ["O", 0.5084, 0.9964, 0.8669], ["Ga", 0.6205, 0.2777, 0.6951], ["Ga", 0.1858, 0.2714, 0.7691], ["O", 0.3723, 0.8623, 0.7072], ["O", 0.8155, 0.1359, 0.9632], ["O", 0.5284, 0.173, 0.7269], ["O", 0.5977, 0.8567, 0.8402], ["O", 0.2658, 0.0933, 0.7271], ["O", 0.9508, 0.1389, 0.9187], ["O", 0.2025, 0.3678, 0.6264], ["O", 0.0851, 0.5426, 0.7067], ["O", 0.5445, 0.7657, 0.9006], ["Ga", 0.797, 0.1339, 0.8243], ["Si", 0.9714, 0.6454, 0.638], ["O", 0.0525, 0.7793, 0.9171], ["O", 0.096, 0.5344, 0.8506], ["Ga", 0.4314, 0.3216, 0.9339], ["Ga", 0.3916, 0.0497, 0.9501], ["O", 0.1627, 0.3025, 0.7311], ["O", 0.9821, 0.8832, 0.7209], ["O", 0.3598, 0.1664, 0.6263], ["O", 0.6765, 0.859, 0.6232], ["O", 0.9968, 0.4786, 0.9601], ["Ga", 0.5216, 0.6013, 0.883], ["Ga", 0.4533, 0.251, 0.7508], ["O", 0.6743, 0.0144, 0.9157], ["O", 0.7842, 0.7473, 0.9266], ["O", 0.9336, 0.2114, 0.6618], ["O", 0.2037, 0.9348, 0.6751], ["O", 0.4399, 0.9492, 0.6258], ["O", 0.15, 0.7918, 0.7471], ["O", 0.7752, 0.9042, 0.7573], ["Ga", 0.9385, 0.5109, 0.8334], ["O", 0.8332, 0.2862, 0.9166], ["O", 0.2609, 0.4061, 0.6802], ["O", 0.8315, 0.652, 0.7622], ["O", 0.517, 0.6212, 0.6729], ["O", 0.4838, 0.4656, 0.6249], ["Ga", 0.201, 0.1552, 0.8753], ["O", 0.061, 0.886, 0.7851], ["O", 0.1252, 0.2763, 0.8691], ["O", 0.3561, 0.7461, 0.8194], ["O", 0.5188, 0.4793, 0.9627], ["Ga", 0.2015, 0.467, 0.7128], ["Ga", 0.2555, 0.2475, 0.7067], ["O", 0.1643, 0.3327, 0.9605], ["O", 0.3513, 0.1837, 0.9639], ["O", 0.9383, 0.4846, 0.7625], ["O", 0.8262, 0.5373, 0.9172], ["O", 0.1768, 0.5317, 0.9081], ["O", 0.4782, 0.1203, 0.6743], ["O", 0.027, 0.0113, 0.9619], ["Ga", 0.6794, 0.7911, 0.6819], ["O", 0.0529, 0.635, 0.8057], ["O", 0.1475, 0.0847, 0.8314], ["O", 0.7485, 0.4559, 0.717], ["O", 0.671, 0.3218, 0.6246], ["Si", 0.8122, 0.1459, 0.9303], ["Ga", 0.3403, 0.0143, 0.6479], ["Ga", 0.5241, 0.8665, 0.9355], ["Ga", 0.6067, 0.637, 0.9398], ["O", 0.6812, 0.6897, 0.7133], ["O", 0.5745, 0.5997, 0.8144], ["Ga", 0.9554, 0.1253, 0.8805], ["Si", 0.7116, 0.6258, 0.8326], ["Ga", 0.4686, 0.6716, 0.8286], ["O", 0.8403, 0.649, 0.6241], ["O", 0.4742, 0.1761, 0.9195], ["O", 0.0413, 0.0861, 0.7635], ["O", 0.5869, 0.7744, 0.9602], ["Ga", 0.151, 0.4761, 0.9436], ["O", 0.5094, 0.9897, 0.9635], ["O", 0.3142, 0.6088, 0.7352], ["O", 0.7919, 0.3332, 0.6783], ["O", 0.0152, 0.9952, 0.881], ["O", 0.1177, 0.7741, 0.6253], ["O", 0.2607, 0.0248, 0.8779], ["O", 0.3774, 0.669, 0.6282], ["Ga", 0.1067, 0.1609, 0.9405], ["O", 0.1391, 0.3754, 0.7897], ["O", 0.6695, 0.3276, 0.9629], ["Ga", 0.2413, 0.7187, 0.7265], ["Ga", 0.3696, 0.0202, 0.7059], ["O", 0.1414, 0.1336, 0.6787], ["Ga", 0.8187, 0.4057, 0.9403], ["O", 0.9095, 0.6763, 0.9649], ["Ga", 0.3675, 0.5123, 0.6471], ["O", 0.626, 0.1136, 0.8141], ["O", 0.8636, 0.8964, 0.6696], ["Ga", 0.0378, 0.9344, 0.6832], ["O", 0.9962, 0.068, 0.6248], ["Ga", 0.5181, 0.8473, 0.641], ["Ga", 0.0774, 0.8656, 0.8814], ["O", 0.4964, 0.4934, 0.9133], ["Ga", 0.5243, 0.3336, 0.6394], ["O", 0.3714, 0.5519, 0.8594], ["Ga", 0.6291, 0.2971, 0.8134], ["O", 0.8592, 0.1835, 0.7654], ["O", 0.4682, 0.2424, 0.8319], ["O", 0.25, 0.225, 0.9143], ["O", 0.8004, 0.0892, 0.8621], ["O", 0.3158, 0.9485, 0.8179], ["Ga", 0.4803, 0.944, 0.8281], ["O", 0.7551, 0.4923, 0.8276], ["O", 0.9557, 0.6482, 0.6714], ["Ga", 0.202, 0.7567, 0.9357], ["O", 0.8715, 0.3291, 0.8164], ["Si", 0.8886, 0.6874, 0.9317], ["Ga", 0.1848, 0.4717, 0.8727], ["Ga", 0.1951, 0.753, 0.8293], ["Ga", 0.8123, 0.7796, 0.7404], ["Ga", 0.8329, 0.2977, 0.6435], ["O", 0.88, 0.0402, 0.8061], ["O", 0.2217, 0.8851, 0.9625], ["O", 0.769, 0.1367, 0.622], ["Ga", 0.9727, 0.3597, 0.7812], ["O", 0.8498, 0.7697, 0.8249], ["O", 0.3684, 0.8858, 0.9177], ["O", 0.0658, 0.7542, 0.8537], ["O", 0.6395, 0.9272, 0.6708], ["Ga", 0.0145, 0.6951, 0.7737], ["Ga", 0.6269, 0.9271, 0.8771], ["O", 0.966, 0.4914, 0.6277], ["O", 0.5577, 0.3873, 0.676], ["Ga", 0.3096, 0.1141, 0.8147]]}, "definitions": "The barrier for holes is the channel's valence edge less the insulator's, and that for electrons is the insulator's conduction edge less the channel's. By our own rule, the glass's valence edge passes over one filled level for every 20 anions, which in oxides usually puts it 0.2 to 0.7 eV under the highest, and with nitrogen can put it further. Its conduction edge passes over up to as many empty levels that are spread over fewer than ten atoms.", "run_times": ["r²SCAN and HSE06 on the channel's crystal (4 atoms): 11 s on 16 vCPUs (Intel Xeon).", "melt, quench and vibrations of the glass with PET-MAD, 6 runs (125 atoms): 2,671 to 3,158 s each on 4 vCPUs (AMD EPYC).", "r²SCAN relaxation of the glass in the DFT code, 6 runs (125 atoms): 157 to 601 s each on 16 vCPUs (AMD EPYC, Intel Xeon).", "levels of the glass in the DFT code, once with HSE06 and twice with dielectric-dependent PBE0, 6 runs (125 atoms): 372 to 672 s each on 16 vCPUs (AMD EPYC).", "melt and quench of the insulator on the channel with PET-MAD, 10 runs (307 atoms): 683 to 2,522 s each on 16 vCPUs (AMD EPYC, Intel Xeon).", "r²SCAN relaxation of the stack in the DFT code, 10 runs (397 atoms): 315 to 1,356 s each on 16 vCPUs (AMD EPYC, Intel Xeon)."]}